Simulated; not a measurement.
{"formula": "LaY7", "space_group": "Fm-3m", "property": "orbital make-up of the electronic states", "method": {"name": "r²SCAN, with Löwdin's projections of the states", "program": "our DFT code", "known_error": "In our tests on 61 crystals, our DFT code and VASP agreed within 0.05 eV on a centre and 1 point on a share nine times in ten, but another choice of orbitals often changes a share by 10 to 60% of itself, and typically moves a centre by 0.1 eV, or by 0.3 for an early metal's d and 0.7 for a metal's p."}, "notes": ["Our DFT code projects the states on free atoms' orbitals, made orthogonal by Löwdin's method, and our own script averages over energy, so counts and shares are approximate."], "caution": "Some of these results are doubtful; see the notes after them.", "values": {"filled_shells": null, "shares_at_the_fermi_level_percent": null}, "structure": {"cell": {"a": 10.29}, "sites": [["La", "4a", 0, 0, 0], ["Y", "4b", 0.5, 0.5, 0.5], ["Y", "24d", 0, 0.25, 0.25]], "relaxed_in": "r²SCAN", "starting_structure": "a calculated one from the Alexandria database"}, "ground_state": {"method": "r²SCAN", "program": "our DFT code", "energy_above_hull_meV_per_atom": 70, "magnetic_order": "antiferromagnetic"}, "notes_on_the_results": {"notes": ["A run for this analysis departs from the ground state's: a moment differs by 0.45 μB. So one of the two isn't converged, or they are in different states. For that reason its figures, which follow, don't count as the crystal's values. Filled states per atom, of the shells that this analysis covers, with their centre, and in brackets their mean energies around the 10% and the 90% mark: La 5d, 2.7 electrons at −0.95 eV (−2.05 to −0.22); La 4f, 0.1 electrons at −0.34 eV (−1.18 to −0.03); Y 4d, 2.0 electrons at −0.83 eV (−1.92 to −0.12). Energies are from the Fermi level, and states are counted down to −12 eV, or −17 for La 5d and Y 4d. A shell may have gaps between its marks, and a little weight in a distant band can pull either one far out. The d shells of La and Y are wide enough to take in part of their neighbours' states, so their counts can be too high. The f shell of La is empty in the free atom, so what is counted in it is mixed in from other states, and depends much on the projection.", "A run for this analysis departs from the ground state's: a moment differs by 0.45 μB. So one of the two isn't converged, or they are in different states. For that reason its figures, which follow, don't count as the crystal's values. States at the Fermi level, per eV and per atom of each element: La 5d 0.758, La 4f 0.215 and Y 4d 1.229. So the states there are 7% La 5d, 2% La 4f, 80% Y 4d and 11% in other orbitals. The d shells of La and Y are wide enough to take in part of their neighbours' states, so their shares can be too high. All the states, of both spins, per eV and atom: 1.347 at the Fermi level. Below it they average 1.501 over 0.3 eV and 1.251 over 1.5 eV, and above it 1.592 and 1.592. Within 1.5 eV of the Fermi level, and averaged over about 0.1 eV, that density is highest (1.88) at +0.90 eV. It is lowest (0.84) at −1.40 eV.", "The remaining notes are on the crystal's structure and ground state.", "Only some starts reach its moments, and DFT often gives such a metal moments that the real one lacks, so this one's may not be real.", "In its magnetic order, a distortion strains the crystal by up to 0.8%, which is averaged out in the structure that is given."]}, "run_times": {"this_property": ["Our DFT code, r²SCAN single point with density of states, 4 runs (16 atoms, 567-point k-mesh for the density of states, spin-polarised): from 2.3 min (100 k-points) to 6.6 min (384 k-points) on 16 vCPUs (AMD EPYC), summing to 18 min."]}}